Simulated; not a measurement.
{"series": "Wet etching of Si(OH)₃–NH₂, with no further water molecules", "what_changes": "the etchant", "about": "These values are gathered from the members' own records, and the series may have further members that aren't given here. A pair of members is compared in the methods that have both. The methods disagree on it if two put it in opposite orders, each by more than any stated margin, and it's otherwise too close to tell if one is within that margin. Signs are counted likewise. A percentage is null where the mean size is within the margin. Agreement between methods doesn't show that they're right.", "quantities": [{"quantity": "the free-energy barrier at 25 °C, in kJ/mol, as the largest rise from the separate reactants, their complex or an intermediate", "methods_and_checks": ["Each cluster is a free molecule, whose name gives the bond that breaks after a dash, or as atoms 1 and 2 of its SMILES, and one step's rate isn't a film's etch rate. The functionals' values are def2-TZVPD single points by PySCF 2.15.1, in SMD water unless another continuum is named, on B3LYP-D4's structures, which a learned potential proposed, and with B3LYP-D4's vibrations. Any CCSD(T) is Psi4 1.11's DLPNO, with MP2's correction to the basis limit and ωB97M-V's solvation. The separate reactants are the cluster alone, and the etchant with its waters, each at 1 mol/L but for water, which is pure. Every method's barrier is along the path whose top is the lowest found by ωB97M-V, though it may start from a minimum beside that path, and every method's highest free energy is on that same path, which needn't be the lowest by the other methods. These calculations missed their check against measurements. ωB97M-V's barriers are 13 kJ/mol (17%) off on average for molecules in water, and order 49 of 53 clearly different pairs rightly, but its differences are about as far off as the measured ones are large. Against films' etch rates it's 27 kJ/mol (30%) off for Si, Ge and their compounds, and 44 (54%) too low for metals' oxides. It orders only 24 of 35 clear pairs of films rightly, and wrongly makes nitride faster than silica in dilute HF, and Ge slower than Si in H₂O₂.", {"for": ["OH⁻", "H₃O⁺ (hydrolysis)", "F⁻", "HF₂⁻"], "about": "The continuum alone hydrates a small ion too weakly, so with few waters the separate reactants lie too high, by tens of kJ/mol where there are none, and the levels above them are too low. The barrier can still be much higher, with so little water to carry a proton or hydrate the group that leaves."}, {"for": ["OH⁻", "H₃O⁺ (hydrolysis)"], "about": "Water's own path also runs in such a bath, so a barrier above water's doesn't mean that this etchant slows the step."}], "members": [{"member": "water", "note": "Associative.", "ωB97M-V": 90.2, "PBE0-D3(BJ)": 84.7, "r²SCAN-D4": 77.0, "LC-ωPBE-D3(BJ)": 89.7, "CCSD(T)": 98.0, "ωB97M-V in C-PCM": 97.6}, {"member": "OH⁻", "note": "Associative.", "ωB97M-V": 85.1, "PBE0-D3(BJ)": 88.7, "r²SCAN-D4": 83.6, "LC-ωPBE-D3(BJ)": 87.9, "CCSD(T)": 90.9, "ωB97M-V in C-PCM": 100.3}, {"member": "H₃O⁺ (hydrolysis)", "note": "Associative.", "ωB97M-V": 69.3, "PBE0-D3(BJ)": 77.5, "r²SCAN-D4": 73.2, "LC-ωPBE-D3(BJ)": 76.9, "CCSD(T)": 73.4, "ωB97M-V in C-PCM": 74.1}, {"member": "HF", "note": "Associative.", "ωB97M-V": 19.8, "PBE0-D3(BJ)": 24.1, "r²SCAN-D4": 21.0, "LC-ωPBE-D3(BJ)": 26.2, "CCSD(T)": 25.6, "ωB97M-V in C-PCM": 19.8}, {"member": "F⁻", "note": "Associative.", "ωB97M-V": 53.3, "PBE0-D3(BJ)": 60.6, "r²SCAN-D4": 54.5, "LC-ωPBE-D3(BJ)": 58.3, "CCSD(T)": 56.9, "ωB97M-V in C-PCM": 72.1}, {"member": "HF₂⁻", "note": "Associative.", "ωB97M-V": 48.3, "PBE0-D3(BJ)": 60.2, "r²SCAN-D4": 57.3, "LC-ωPBE-D3(BJ)": 58.3, "CCSD(T)": 44.2, "ωB97M-V in C-PCM": 52.5}, {"member": "H₃PO₄", "note": "Associative.", "ωB97M-V": 21.8, "PBE0-D3(BJ)": 24.3, "r²SCAN-D4": 23.6, "LC-ωPBE-D3(BJ)": 28.3, "CCSD(T)": 22.6, "ωB97M-V in C-PCM": 14.7}], "agreement": {"margin": 4.0, "all methods": {"on_each_member's_sign": {"agree": 7, "disagree": 0}, "on_each_pair's_order": {"agree": 16, "disagree": 1, "too_close_to_tell": 4}}, "PBE0-D3(BJ) against ωB97M-V": {"on_each_member's_sign": {"agree": 7, "disagree": 0}, "on_each_pair's_order": {"agree": 18, "disagree": 0, "too_close_to_tell": 3}, "mean_difference": 4.61, "mean_absolute_difference_as_percent_of_the_mean_size": 11.2, "mean_absolute_difference_in_changes_between_members_as_percent_of_their_mean_size": 18.8}, "r²SCAN-D4 against ωB97M-V": {"on_each_member's_sign": {"agree": 7, "disagree": 0}, "on_each_pair's_order": {"agree": 17, "disagree": 1, "too_close_to_tell": 3}, "mean_difference": 0.343, "mean_absolute_difference_as_percent_of_the_mean_size": 8.2, "mean_absolute_difference_in_changes_between_members_as_percent_of_their_mean_size": 21.7}, "LC-ωPBE-D3(BJ) against ωB97M-V": {"on_each_member's_sign": {"agree": 7, "disagree": 0}, "on_each_pair's_order": {"agree": 18, "disagree": 0, "too_close_to_tell": 3}, "mean_difference": 5.4, "mean_absolute_difference_as_percent_of_the_mean_size": 10.0, "mean_absolute_difference_in_changes_between_members_as_percent_of_their_mean_size": 11.9}, "CCSD(T) against ωB97M-V": {"on_each_member's_sign": {"agree": 7, "disagree": 0}, "on_each_pair's_order": {"agree": 20, "disagree": 0, "too_close_to_tell": 1}, "mean_difference": 3.4, "mean_absolute_difference_as_percent_of_the_mean_size": 8.3, "mean_absolute_difference_in_changes_between_members_as_percent_of_their_mean_size": 13.4}, "ωB97M-V in C-PCM against ωB97M-V": {"on_each_member's_sign": {"agree": 7, "disagree": 0}, "on_each_pair's_order": {"agree": 18, "disagree": 0, "too_close_to_tell": 3}, "mean_difference": 6.19, "mean_absolute_difference_as_percent_of_the_mean_size": 14.8, "mean_absolute_difference_in_changes_between_members_as_percent_of_their_mean_size": 31.0}}}, {"quantity": "the path's highest free energy above the separate reactants at 25 °C, in kJ/mol", "methods_and_checks": ["Each cluster is a free molecule, whose name gives the bond that breaks after a dash, or as atoms 1 and 2 of its SMILES, and one step's rate isn't a film's etch rate. The functionals' values are def2-TZVPD single points by PySCF 2.15.1, in SMD water unless another continuum is named, on B3LYP-D4's structures, which a learned potential proposed, and with B3LYP-D4's vibrations. Any CCSD(T) is Psi4 1.11's DLPNO, with MP2's correction to the basis limit and ωB97M-V's solvation. The separate reactants are the cluster alone, and the etchant with its waters, each at 1 mol/L but for water, which is pure. Every method's barrier is along the path whose top is the lowest found by ωB97M-V, though it may start from a minimum beside that path, and every method's highest free energy is on that same path, which needn't be the lowest by the other methods. These calculations missed their check against measurements. ωB97M-V's barriers are 13 kJ/mol (17%) off on average for molecules in water, and order 49 of 53 clearly different pairs rightly, but its differences are about as far off as the measured ones are large. Against films' etch rates it's 27 kJ/mol (30%) off for Si, Ge and their compounds, and 44 (54%) too low for metals' oxides. It orders only 24 of 35 clear pairs of films rightly, and wrongly makes nitride faster than silica in dilute HF, and Ge slower than Si in H₂O₂.", {"for": ["OH⁻", "H₃O⁺ (hydrolysis)", "F⁻", "HF₂⁻"], "about": "The continuum alone hydrates a small ion too weakly, so with few waters the separate reactants lie too high, by tens of kJ/mol where there are none, and the levels above them are too low. The barrier can still be much higher, with so little water to carry a proton or hydrate the group that leaves."}, {"for": ["OH⁻", "H₃O⁺ (hydrolysis)"], "about": "Water's own path also runs in such a bath, so a barrier above water's doesn't mean that this etchant slows the step."}], "members": [{"member": "water", "ωB97M-V": 90.2, "PBE0-D3(BJ)": 84.7, "r²SCAN-D4": 77.0, "LC-ωPBE-D3(BJ)": 89.7, "CCSD(T)": 98.0, "ωB97M-V in C-PCM": 97.6}, {"member": "OH⁻", "ωB97M-V": 40.9, "PBE0-D3(BJ)": 40.8, "r²SCAN-D4": 32.6, "LC-ωPBE-D3(BJ)": 46.0, "CCSD(T)": 44.7, "ωB97M-V in C-PCM": 37.3}, {"member": "H₃O⁺ (hydrolysis)", "ωB97M-V": 4.0, "PBE0-D3(BJ)": 3.7, "r²SCAN-D4": 0.7, "LC-ωPBE-D3(BJ)": 6.7, "CCSD(T)": 7.6, "ωB97M-V in C-PCM": -17.3}, {"member": "HF", "ωB97M-V": 16.9, "PBE0-D3(BJ)": 17.0, "r²SCAN-D4": 9.3, "LC-ωPBE-D3(BJ)": 16.1, "CCSD(T)": 25.6, "ωB97M-V in C-PCM": 19.8}, {"member": "F⁻", "ωB97M-V": 22.0, "PBE0-D3(BJ)": 24.1, "r²SCAN-D4": 12.6, "LC-ωPBE-D3(BJ)": 28.8, "CCSD(T)": 23.2, "ωB97M-V in C-PCM": 41.8}, {"member": "HF₂⁻", "ωB97M-V": 45.2, "PBE0-D3(BJ)": 56.2, "r²SCAN-D4": 47.5, "LC-ωPBE-D3(BJ)": 58.3, "CCSD(T)": 41.0, "ωB97M-V in C-PCM": 50.3}, {"member": "H₃PO₄", "ωB97M-V": -6.9, "PBE0-D3(BJ)": -13.1, "r²SCAN-D4": -16.8, "LC-ωPBE-D3(BJ)": -9.7, "CCSD(T)": -4.3, "ωB97M-V in C-PCM": -3.7}], "agreement": {"margin": 4.0, "all methods": {"on_each_member's_sign": {"agree": 5, "disagree": 1, "too_close_to_tell": 1}, "on_each_pair's_order": {"agree": 17, "disagree": 2, "too_close_to_tell": 2}}, "PBE0-D3(BJ) against ωB97M-V": {"on_each_member's_sign": {"agree": 6, "disagree": 0, "too_close_to_tell": 1}, "on_each_pair's_order": {"agree": 21, "disagree": 0}, "mean_difference": 0.157, "mean_absolute_difference_as_percent_of_the_mean_size": 11.2, "mean_absolute_difference_in_changes_between_members_as_percent_of_their_mean_size": 16.9}, "r²SCAN-D4 against ωB97M-V": {"on_each_member's_sign": {"agree": 6, "disagree": 0, "too_close_to_tell": 1}, "on_each_pair's_order": {"agree": 20, "disagree": 0, "too_close_to_tell": 1}, "mean_difference": -7.06, "mean_absolute_difference_as_percent_of_the_mean_size": 23.9, "mean_absolute_difference_in_changes_between_members_as_percent_of_their_mean_size": 15.5}, "LC-ωPBE-D3(BJ) against ωB97M-V": {"on_each_member's_sign": {"agree": 6, "disagree": 0, "too_close_to_tell": 1}, "on_each_pair's_order": {"agree": 21, "disagree": 0}, "mean_difference": 3.37, "mean_absolute_difference_as_percent_of_the_mean_size": 14.1, "mean_absolute_difference_in_changes_between_members_as_percent_of_their_mean_size": 17.2}, "CCSD(T) against ωB97M-V": {"on_each_member's_sign": {"agree": 6, "disagree": 0, "too_close_to_tell": 1}, "on_each_pair's_order": {"agree": 19, "disagree": 0, "too_close_to_tell": 2}, "mean_difference": 3.36, "mean_absolute_difference_as_percent_of_the_mean_size": 14.1, "mean_absolute_difference_in_changes_between_members_as_percent_of_their_mean_size": 13.4}, "ωB97M-V in C-PCM against ωB97M-V": {"on_each_member's_sign": {"agree": 5, "disagree": 0, "too_close_to_tell": 2}, "on_each_pair's_order": {"agree": 19, "disagree": 2}, "mean_difference": 1.93, "mean_absolute_difference_as_percent_of_the_mean_size": 28.0, "mean_absolute_difference_in_changes_between_members_as_percent_of_their_mean_size": 37.1}}}, {"quantity": "the free energy of the whole reaction with the neutral reagent, between separate molecules with no explicit water at 25 °C, in kJ/mol", "methods_and_checks": ["Each cluster is a free molecule, whose name gives the bond that breaks after a dash, or as atoms 1 and 2 of its SMILES, and one step's rate isn't a film's etch rate. The functionals' values are def2-TZVPD single points by PySCF 2.15.1, in SMD water unless another continuum is named, on B3LYP-D4's structures, which a learned potential proposed, and with B3LYP-D4's vibrations. Any CCSD(T) is Psi4 1.11's DLPNO, with MP2's correction to the basis limit and ωB97M-V's solvation. The separate reactants are the cluster alone, and the etchant with its waters, each at 1 mol/L but for water, which is pure.", "Against eight measured equilibria, ωB97M-V's net reactions are 28 kJ/mol (109%) too favourable for the four in which HF replaces a borate's OH, and 6 (47%) off on average for the rest.", {"for": ["HF"], "about": "Against the NBS tables (Wagman et al., J. Phys. Chem. Ref. Data 11, Suppl. 2, 1982), ωB97M-V in SMD hydrates a lone HF 14 kJ/mol (43%) too weakly, and a water 4 kJ/mol (16%) too strongly, which by itself makes the side with HF too high."}], "members": [{"member": "water", "ωB97M-V": -44.4, "PBE0-D3(BJ)": -42.2, "r²SCAN-D4": -47.3, "LC-ωPBE-D3(BJ)": -41.1, "CCSD(T)": -44.9, "ωB97M-V in C-PCM": -50.0}, {"member": "HF", "ωB97M-V": -78.5, "PBE0-D3(BJ)": -75.1, "r²SCAN-D4": -83.5, "LC-ωPBE-D3(BJ)": -74.2, "CCSD(T)": -80.0, "ωB97M-V in C-PCM": -81.8}, {"member": "H₃PO₄", "ωB97M-V": -37.0, "PBE0-D3(BJ)": -35.3, "r²SCAN-D4": -38.9, "LC-ωPBE-D3(BJ)": -35.6, "CCSD(T)": -39.1, "ωB97M-V in C-PCM": -44.4}], "agreement": {"margin": 4.0, "all methods": {"on_each_member's_sign": {"agree": 3, "disagree": 0}, "on_each_pair's_order": {"agree": 3, "disagree": 0}}, "PBE0-D3(BJ) against ωB97M-V": {"on_each_member's_sign": {"agree": 3, "disagree": 0}, "on_each_pair's_order": {"agree": 3, "disagree": 0}, "mean_difference": 2.43, "mean_absolute_difference_as_percent_of_the_mean_size": 4.6, "mean_absolute_difference_in_changes_between_members_as_percent_of_their_mean_size": 4.1}, "r²SCAN-D4 against ωB97M-V": {"on_each_member's_sign": {"agree": 3, "disagree": 0}, "on_each_pair's_order": {"agree": 3, "disagree": 0}, "mean_difference": -3.27, "mean_absolute_difference_as_percent_of_the_mean_size": 6.1, "mean_absolute_difference_in_changes_between_members_as_percent_of_their_mean_size": 7.5}, "LC-ωPBE-D3(BJ) against ωB97M-V": {"on_each_member's_sign": {"agree": 3, "disagree": 0}, "on_each_pair's_order": {"agree": 3, "disagree": 0}, "mean_difference": 3.0, "mean_absolute_difference_as_percent_of_the_mean_size": 5.6, "mean_absolute_difference_in_changes_between_members_as_percent_of_their_mean_size": 7.0}, "CCSD(T) against ωB97M-V": {"on_each_member's_sign": {"agree": 3, "disagree": 0}, "on_each_pair's_order": {"agree": 3, "disagree": 0}, "mean_difference": -1.37, "mean_absolute_difference_as_percent_of_the_mean_size": 2.6, "mean_absolute_difference_in_changes_between_members_as_percent_of_their_mean_size": 3.9}, "ωB97M-V in C-PCM against ωB97M-V": {"on_each_member's_sign": {"agree": 3, "disagree": 0}, "on_each_pair's_order": {"agree": 3, "disagree": 0}, "mean_difference": -5.43, "mean_absolute_difference_as_percent_of_the_mean_size": 10.2, "mean_absolute_difference_in_changes_between_members_as_percent_of_their_mean_size": 9.9}}}]}